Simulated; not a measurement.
{"material": "amorphous Ti₆₅Pb₁₉Nb₁₆ oxide", "family": "optical oxide films and glasses", "design": {"base": "Ti", "second": "Pb", "second_percent": 19, "third": "Nb", "third_percent": 16, "fourth": null, "fourth_percent": 0}, "nominal_atomic_percent": {"Nb": 5.54, "O": 65.4, "Pb": 6.57, "Ti": 22.49}, "method": "The learned potential PET-MAD-S 1.6 cooled 6 melts of about 100 atoms (starting temperature 2900 to 3800 K) at 65 to 83 K/ps, with its pressure corrected to DFT's, to 45% of their starting temperature, and then to 300 K in a few ps. r²SCAN+rVV10 then relaxed each glass's atoms and volume at 0 K. Springs kept the hot anions from pairing. So fast a quench leaves more disorder than a real glass has, and the composition may really crystallise or unmix. VASP then calculated the cells in r²SCAN+rVV10 at one k-point, without spin. A cell counts as relaxed if no force is over 0.15 eV/Å. A learned potential proposes how the ions follow a strain or a field, and directions in which it slides are pinned. That can leave one cell's modulus a fifth too high. The moduli are Voigt's averages, an upper bound. Neighbours are counted within 1.32 times the cation's usual distance to its three nearest anions, and their means are over the cations. The mean bond length averages each kind of bond's median. The formation energy is from the elements' crystals and molecules, whose runs had their own cutoff and k-meshes, with no correction. The electrons' responses are plain r²SCAN's. The spectrum is of independent electrons on a finer mesh, with the empty bands raised by HSE06's shift. Tauc's line is fitted where α is 30,000 to 200,000 per cm, and no gap is given where it ends well below the cells' lowest transitions. The index is at 633 nm, from ε∞ in a finite field, with that spectrum's dispersion.", "check_against_measurements": {"summary": "Against measurements on dense films and bulk glasses of oxides and oxynitrides, this method's mean error, and its root-mean-square error in a change, were: density 1% low and 5% (45 cases); Young's modulus 18% low and 21% (29 cases); index 1% high and 3% (34 cases); dielectric constant κ 3% low and 37% (76 cases); Tauc gap 13% low and 23% (31 cases, and 1 with no value). Over amorphous materials of all sorts, they were 1% high and 2% for 50 bond lengths, and 1% high and 13% for 53 coordination numbers. No formation energy or thermal conductivity was compared.", "properties": {"density": {"bar": "met", "least_change_taken_as_resolved": "12%"}, "Young's modulus": {"bar": "missed, with an error in a change of 21% (23% among films), against a bar of 11% and 64% for predicting no change", "least_change_taken_as_resolved": "26%"}, "refractive index": {"bar": "missed, with an error in a change of 4.1% among films, against a bar of 3.5% and 19% for predicting no change", "least_change_taken_as_resolved": "7%"}, "dielectric constant κ": {"bar": "missed, with an error in a change of 37% (45% among films), against a bar of 15% and 90% for predicting no change", "least_change_taken_as_resolved": "57%"}, "Tauc gap": {"bar": "missed, with an error in a change of 23%, against a bar of 9% and 39% for predicting no change", "least_change_taken_as_resolved": "26%"}, "mean bond length": {"bar": "missed, with an error in a change of 2.7% among films, against a bar of 2% and 22% for predicting no change", "least_change_taken_as_resolved": "4%"}, "mean coordination number": {"bar": "missed, with an error in a change of 13% (15% among films), against a bar of 10% and 69% for predicting no change", "least_change_taken_as_resolved": "17%"}}}, "density_g_per_cm3": {"mean": 5.143, "standard_error": 0.032, "cells": 6}, "youngs_modulus_gpa": {"mean": 90.384, "standard_error": 3.971, "cells": 6}, "refractive_index": {"mean": 2.389, "standard_error": 0.013, "cells": 4}, "static_dielectric_constant": {"mean": 32.842, "standard_error": 1.22, "cells": 4}, "tauc_gap_ev": {"mean": 3.742, "standard_error": 0.049, "cells": 4}, "mean_coordination": {"mean": 5.793, "standard_error": 0.026, "cells": 6}, "mean_bond_length_angstrom": {"mean": 2.084, "standard_error": 0.007, "cells": 6}, "formation_energy_ev_per_atom": {"mean": -2.97, "standard_error": 0.01, "cells": 6}, "reuss_lower_bound_on_youngs_modulus_gpa": 84.05, "neighbours": {"Nb": {"O": {"number": 5.853, "median_distance_angstrom": 1.983}}, "O": {"Nb": {"number": 0.505, "median_distance_angstrom": 1.983}, "Pb": {"number": 0.685, "median_distance_angstrom": 2.601}, "Ti": {"number": 1.868, "median_distance_angstrom": 1.922}}, "Pb": {"O": {"number": 6.923, "median_distance_angstrom": 2.601}}, "Ti": {"O": {"number": 5.452, "median_distance_angstrom": 1.922}}}, "spectrum": {"note": "Near and below the gap it includes the defect states that so fast a quench leaves.", "photon_energy_ev": [2.7, 3.2, 3.7, 4.2, 4.7, 5.2, 5.7, 6.2, 6.7], "epsilon_2": [0.0, 0.0, 0.008, 0.768, 2.923, 5.572, 6.863, 6.836, 6.467]}, "notes_on_the_results": {"remarks": ["HSE06's highest filled and lowest empty levels at Γ, which may be a defect's, lie 3.72, 3.80, 3.66, 3.69 eV apart in the cells. It puts the six levels on each side of the gap 1.01 eV further apart, on average, than r²SCAN does.", "Tauc's line is fitted to the cells' mean r²SCAN spectrum of independent electrons, raised by that much, where α is 30,000 to 200,000 cm⁻¹. α first reaches 10,000 cm⁻¹ at 3.95 eV and 100,000 cm⁻¹ at 4.40 eV.", "The cells' own indices are 2.400, 2.381, 2.358, 2.417, and those cells' mean density is 5.142 g/cm³."]}, "run_times": ["melt and quench on the learned potential PET-MAD-S 1.6 (with VASP's single points, to correct its pressure), 6 runs (97 to 104 atoms): 4,307 to 8,234 s each on 4 vCPUs (AMD EPYC, Intel Xeon).", "r²SCAN+rVV10 relaxation in VASP, 6 runs (97 to 104 atoms): 902 to 2,795 s each on 16 vCPUs (AMD EPYC, Intel Xeon).", "r²SCAN response to a field in VASP, 4 runs (97 to 104 atoms): 1,294 to 3,896 s each on 16 vCPUs (AMD EPYC, Intel Xeon).", "r²SCAN+rVV10 force constants in VASP, 4 runs (97 to 104 atoms): 753 to 1,498 s each on 16 vCPUs (AMD EPYC, Intel Xeon).", "r²SCAN+rVV10 elastic constants in VASP, 6 runs (97 to 104 atoms): 1,706 to 5,456 s each on 16 vCPUs (AMD EPYC, Intel Xeon).", "HSE06 levels in VASP, 4 runs (97 to 104 atoms): 238 to 662 s each on 16 vCPUs (AMD EPYC, Intel Xeon).", "r²SCAN optical spectrum in VASP, 4 runs (97 to 104 atoms): 665 to 2,178 s each on 16 vCPUs (AMD EPYC, Intel Xeon).", "r²SCAN response to a field in VASP (again, by damped steps, as the Born charges had missed their sum rule), 3 runs (97 to 104 atoms): 3,001 to 5,416 s each on 16 vCPUs (AMD EPYC, Intel Xeon)."]}